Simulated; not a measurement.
{"formula": "HfZrTa4", "space_group": "F-43m", "property": "Bader charges", "method": {"name": "r²SCAN, with Bader's analysis of the density", "program": "our DFT code", "known_error": "In our tests on over 100 crystals, our DFT code's and VASP's mean charges of an element differed by 0.01 e in the median, and by about 0.3 e at most, in perchlorates, where our DFT code's match a calculation with all the electrons."}, "notes": ["A Bader charge is not an oxidation state: in a salt it's usually smaller, and in an alloy it also counts how the atoms share the space.", "Our own script averages the atoms' charges, and gives any maximum of the density on a bond between two like atoms of a non-metal or metalloid to those atoms.", "Electrons between the atoms, as in an electride, count as an atom's unless the density has a maximum there.", "The values leave out spin–orbit coupling."], "caution": "The crystal's structure or ground state is in some doubt; see the notes after the results.", "values": {"mean_charges_e": {"Hf": 1.22, "Zr": 1.27, "Ta": -0.62}, "mean_basin_volumes_Å3": {"Hf": 16.9, "Zr": 16.3, "Ta": 21.8}}, "structure": {"cell": {"a": 7.838}, "sites": [["Hf", "4a", 0, 0, 0], ["Zr", "4c", 0.25, 0.25, 0.25], ["Ta", "16e", 0.625, 0.625, 0.625]], "relaxed_in": "r²SCAN", "starting_structure": "a calculated one from the Alexandria database"}, "ground_state": {"method": "r²SCAN", "program": "our DFT code", "energy_above_hull_meV_per_atom": 108, "magnetic_order": "ferromagnetic"}, "notes_on_the_results": {"notes": ["The remaining notes are on the crystal's structure and ground state.", "Another structure of this formula, one from our own calculations in space group P-3m1, lies 34 meV per atom below the crystal.", "DFT often gives a metal weak moments that the real one lacks, so this one's may not be real."]}, "run_times": {"this_property": ["Our DFT code, r²SCAN single point with Bader charges (6 atoms, 9×9×9 k-mesh, spin-polarised): 45 s on 4 vCPUs (AMD EPYC)."]}}